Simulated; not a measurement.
{"material": "amorphous Ga₀.₅Si₀.₅O₁.₅N₀.₁₇ on GaN", "family": "amorphous insulators on GaN and silicon carbide", "design": {"channel": "GaN", "host": "Si", "guest": "Ga", "share": 0.5, "nitrogen": 0.1}, "what": "one periodic stack of amorphous Ga₀.₅Si₀.₅O₁.₅N₀.₁₇ and GaN(0001), with two interfaces", "formula": "Ga144H18N128O81Si24", "method": "Quenched from the melt with the learned potential PET-MAD, and partly relaxed in r²SCAN with the channel's inner planes held. The barriers use this stack's line-up, HSE06 edges for the channel, and dielectric-dependent PBE0 edges for the vibrating glass. The channel is two mirrored halves, whose backs are capped with hydrogen and face each other across a gap.", "check_against_measurements": {"summary": "Barriers for holes were compared with 18 photoemission values from three groups, mostly of simple oxides on GaN. A change of insulator within one group's values was 0.63 eV off, against 1.03 eV for predicting no change, but among the metal oxides alone it was hardly better than predicting no change. Barriers for electrons failed the same check (1.6 eV off, no better than no change), and oxynitrides, the interface's own dipole and the other properties are unchecked.", "properties": {"barrier for holes": {"bar": "missed, with an error in a change of 0.63 eV, where 0.5 was allowed and predicting no change gives 1.03", "least_change_taken_as_resolved": "0.65 eV"}}, "failed": {"barrier for electrons": "an error in a change of 1.63 eV, against a bar of 0.50 and 1.60 for predicting no change"}}, "known_limit": "Against 12 measured cases on GaN and SiC, ten of this method's conduction edges were within about 0.8 eV, as often high as low. MgO's was about 3 eV too low, and that of an oxide of Al and Ti 1.5 eV too high. So a change in the barrier for electrons between insulators was no better than predicting none.", "caveats": ["By our own rule, a cell is partly crystallised if its cations' strongest Bragg peak is over half a perfect crystal's. Glassy ones have 0.15 to 0.4 of it, and some lie between.", "The hybrid's gaps of these glasses can miss those of real films by about 2 eV either way. Silica's is 9.9 eV against a measured 8.9 (Afanas'ev and Stesmans, 2000), and MgO's barriers on GaN are 2.3 eV for holes and 0.1 for electrons, against a measured 1.2 and 2.8 (Supardan and colleagues, 2019)."], "against_photoemission": "This very pair wasn't compared. In the check's Ga₂O₃ on GaN, the insulator's conduction edge over the channel's valence edge is 0.38 eV below one group's measured value, and the barrier for holes is within 0.1 eV of one group's measured value. In the check's SiO₂ on GaN, the barrier for holes is within 0.1 eV of the median of 2 series of measurements (whose values span 1.2 eV). Nitrogen moves the valence edge, and this design may miss by another amount.", "quench_ps": 13.8, "partly_crystallised": false, "strongest_bragg_peak_of_the_cations": 0.201, "barriers_ev": {"electrons": 1.737, "holes": 1.461}, "r2scan_gap_at_one_k_point_ev": 2.064, "largest_force_left_ev_angstrom": 0.097, "structure_from_learned_potential": {"lattice_angstrom": [[9.567, 5.524, 0.0], [-9.567, 5.524, 0.0], [0.0, 0.0, 47.799]], "sites_fractional": [["Ga", 0.0063, 0.5039, 0.5879], ["Ga", 0.1736, 0.8433, 0.5891], ["Ga", 0.9984, 0.994, 0.5836], ["Ga", 0.1634, 0.3287, 0.5866], ["Ga", 0.3367, 0.6715, 0.5907], ["Ga", 0.3379, 0.1771, 0.5845], ["Ga", 0.5016, 0.5006, 0.5894], ["Ga", 0.6756, 0.8357, 0.5857], ["Ga", 0.508, 0.0085, 0.5843], ["Ga", 0.6687, 0.3349, 0.5871], ["Ga", 0.8382, 0.6629, 0.5876], ["Ga", 0.8373, 0.1703, 0.5841], ["N", 0.176, 0.6772, 0.5751], ["N", 0.3399, 0.0089, 0.5738], ["N", 0.1631, 0.1647, 0.5725], ["N", 0.3316, 0.5006, 0.5765], ["N", 0.5051, 0.8357, 0.5748], ["N", 0.5073, 0.3426, 0.5726], ["N", 0.671, 0.6671, 0.5745], ["N", 0.8348, 0.0015, 0.5718], ["N", 0.672, 0.1721, 0.5719], ["N", 0.8376, 0.4969, 0.5735], ["N", 0.0038, 0.8278, 0.5728], ["N", 0.0058, 0.3372, 0.5727], ["Ga", 0.1683, 0.6686, 0.5339], ["Ga", 0.3332, 0.0004, 0.5326], ["Ga", 0.1659, 0.1668, 0.5319], ["Ga", 0.3334, 0.5006, 0.5339], ["Ga", 0.5002, 0.8327, 0.5331], ["Ga", 0.502, 0.3356, 0.5324], ["Ga", 0.6675, 0.666, 0.5332], ["Ga", 0.8331, 0.0, 0.5316], ["Ga", 0.6675, 0.1682, 0.5318], ["Ga", 0.8341, 0.4992, 0.533], ["Ga", 0.0005, 0.8311, 0.5325], ["Ga", 0.0013, 0.3347, 0.5323], ["N", 0.0, 0.5, 0.5193], ["N", 0.1667, 0.8333, 0.5193], ["N", 0.0, 0.0, 0.5193], ["N", 0.1667, 0.3333, 0.5193], ["N", 0.3333, 0.6667, 0.5193], ["N", 0.3333, 0.1667, 0.5193], ["N", 0.5, 0.5, 0.5193], ["N", 0.6667, 0.8333, 0.5193], ["N", 0.5, 0.0, 0.5193], ["N", 0.6667, 0.3333, 0.5193], ["N", 0.8333, 0.6667, 0.5193], ["N", 0.8333, 0.1667, 0.5193], ["Ga", 0.0, 0.5, 0.4783], ["Ga", 0.1667, 0.8333, 0.4783], ["Ga", 0.0, 0.0, 0.4783], ["Ga", 0.1667, 0.3333, 0.4783], ["Ga", 0.3333, 0.6667, 0.4783], ["Ga", 0.3333, 0.1667, 0.4783], ["Ga", 0.5, 0.5, 0.4783], ["Ga", 0.6667, 0.8333, 0.4783], ["Ga", 0.5, 0.0, 0.4783], ["Ga", 0.6667, 0.3333, 0.4783], ["Ga", 0.8333, 0.6667, 0.4783], ["Ga", 0.8333, 0.1667, 0.4783], ["N", 0.1667, 0.6667, 0.4649], ["N", 0.3333, 1.0, 0.4649], ["N", 0.1667, 0.1667, 0.4649], ["N", 0.3333, 0.5, 0.4649], ["N", 0.5, 0.8333, 0.4649], ["N", 0.5, 0.3333, 0.4649], ["N", 0.6667, 0.6667, 0.4649], ["N", 0.8333, 1.0, 0.4649], ["N", 0.6667, 0.1667, 0.4649], ["N", 0.8333, 0.5, 0.4649], ["N", 0.0, 0.8333, 0.4649], ["N", 1.0, 0.3333, 0.4649], ["Ga", 0.1667, 0.6667, 0.424], ["Ga", 0.3333, 1.0, 0.424], ["Ga", 0.1667, 0.1667, 0.424], ["Ga", 0.3333, 0.5, 0.424], ["Ga", 0.5, 0.8333, 0.424], ["Ga", 0.5, 0.3333, 0.424], ["Ga", 0.6667, 0.6667, 0.424], ["Ga", 0.8333, 1.0, 0.424], ["Ga", 0.6667, 0.1667, 0.424], ["Ga", 0.8333, 0.5, 0.424], ["Ga", 0.0, 0.8333, 0.424], ["Ga", 1.0, 0.3333, 0.424], ["N", 0.0, 0.5, 0.4106], ["N", 0.1667, 0.8333, 0.4106], ["N", 0.0, 0.0, 0.4106], ["N", 0.1667, 0.3333, 0.4106], ["N", 0.3333, 0.6667, 0.4106], ["N", 0.3333, 0.1667, 0.4106], ["N", 0.5, 0.5, 0.4106], ["N", 0.6667, 0.8333, 0.4106], ["N", 0.5, 0.0, 0.4106], ["N", 0.6667, 0.3333, 0.4106], ["N", 0.8333, 0.6667, 0.4106], ["N", 0.8333, 0.1667, 0.4106], ["Ga", 0.0, 0.5, 0.3697], ["Ga", 0.1667, 0.8333, 0.3697], ["Ga", 0.0, 0.0, 0.3697], ["Ga", 0.1667, 0.3333, 0.3697], ["Ga", 0.3333, 0.6667, 0.3697], ["Ga", 0.3333, 0.1667, 0.3697], ["Ga", 0.5, 0.5, 0.3697], ["Ga", 0.6667, 0.8333, 0.3697], ["Ga", 0.5, 0.0, 0.3697], ["Ga", 0.6667, 0.3333, 0.3697], ["Ga", 0.8333, 0.6667, 0.3697], ["Ga", 0.8333, 0.1667, 0.3697], ["N", 0.1667, 0.6667, 0.3563], ["N", 0.3333, 1.0, 0.3563], ["N", 0.1667, 0.1667, 0.3563], ["N", 0.3333, 0.5, 0.3563], ["N", 0.5, 0.8333, 0.3563], ["N", 0.5, 0.3333, 0.3563], ["N", 0.6667, 0.6667, 0.3563], ["N", 0.8333, 1.0, 0.3563], ["N", 0.6667, 0.1667, 0.3563], ["N", 0.8333, 0.5, 0.3563], ["N", 0.0, 0.8333, 0.3563], ["N", 1.0, 0.3333, 0.3563], ["H", 0.3333, 1.0, 0.3349], ["H", 0.1667, 0.1667, 0.3349], ["H", 0.3333, 0.5, 0.3349], ["H", 0.5, 0.8333, 0.3349], ["H", 0.6667, 0.6667, 0.3349], ["H", 0.6667, 0.1667, 0.3349], ["H", 0.8333, 0.5, 0.3349], ["H", 0.0, 0.8333, 0.3349], ["H", 1.0, 0.3333, 0.3349], ["Ga", 0.9901, 0.4891, 0.9986], ["Ga", 0.1626, 0.8308, 0.9995], ["Ga", 0.0024, 0.9924, 0.9992], ["Ga", 0.1656, 0.3332, 0.001], ["Ga", 0.3325, 0.6629, 0.0002], ["Ga", 0.3374, 0.1713, 0.0004], ["Ga", 0.5004, 0.4996, 0.0027], ["Ga", 0.6646, 0.8306, 0.0017], ["Ga", 0.4937, 0.9966, 0.0016], ["Ga", 0.6627, 0.3323, 0.0014], ["Ga", 0.8349, 0.6617, 0.9993], ["Ga", 0.8317, 0.1591, 0.0004], ["N", 0.162, 0.6601, 0.0109], ["N", 0.3292, 0.0003, 0.0137], ["N", 0.167, 0.1658, 0.0123], ["N", 0.3319, 0.4988, 0.0143], ["N", 0.4969, 0.8305, 0.014], ["N", 0.4986, 0.333, 0.0154], ["N", 0.6685, 0.666, 0.0133], ["N", 0.8346, 0.9952, 0.0137], ["N", 0.6651, 0.1633, 0.0123], ["N", 0.8313, 0.4943, 0.0143], ["N", 0.9986, 0.8276, 0.0144], ["N", 0.9965, 0.3278, 0.0136], ["Ga", 0.1655, 0.6656, 0.0533], ["Ga", 0.3322, 0.0001, 0.0544], ["Ga", 0.1666, 0.1662, 0.0539], ["Ga", 0.333, 0.5, 0.0548], ["Ga", 0.4996, 0.8328, 0.0547], ["Ga", 0.4998, 0.3329, 0.0554], ["Ga", 0.6681, 0.6669, 0.0544], ["Ga", 0.8343, 0.9996, 0.0543], ["Ga", 0.667, 0.1666, 0.0541], ["Ga", 0.8337, 0.4998, 0.0544], ["Ga", 0.9997, 0.8326, 0.0544], ["Ga", 0.9994, 0.3331, 0.0543], ["N", 0.0, 0.5, 0.0677], ["N", 0.1667, 0.8333, 0.0677], ["N", 0.0, 0.0, 0.0677], ["N", 0.1667, 0.3333, 0.0677], ["N", 0.3333, 0.6667, 0.0677], ["N", 0.3333, 0.1667, 0.0677], ["N", 0.5, 0.5, 0.0677], ["N", 0.6667, 0.8333, 0.0677], ["N", 0.5, 0.0, 0.0677], ["N", 0.6667, 0.3333, 0.0677], ["N", 0.8333, 0.6667, 0.0677], ["N", 0.8333, 0.1667, 0.0677], ["Ga", 0.0, 0.5, 0.1087], ["Ga", 0.1667, 0.8333, 0.1087], ["Ga", 0.0, 0.0, 0.1087], ["Ga", 0.1667, 0.3333, 0.1087], ["Ga", 0.3333, 0.6667, 0.1087], ["Ga", 0.3333, 0.1667, 0.1087], ["Ga", 0.5, 0.5, 0.1087], ["Ga", 0.6667, 0.8333, 0.1087], ["Ga", 0.5, 0.0, 0.1087], ["Ga", 0.6667, 0.3333, 0.1087], ["Ga", 0.8333, 0.6667, 0.1087], ["Ga", 0.8333, 0.1667, 0.1087], ["N", 0.1667, 0.6667, 0.1221], ["N", 0.3333, 1.0, 0.1221], ["N", 0.1667, 0.1667, 0.1221], ["N", 0.3333, 0.5, 0.1221], ["N", 0.5, 0.8333, 0.1221], ["N", 0.5, 0.3333, 0.1221], ["N", 0.6667, 0.6667, 0.1221], ["N", 0.8333, 1.0, 0.1221], ["N", 0.6667, 0.1667, 0.1221], ["N", 0.8333, 0.5, 0.1221], ["N", 0.0, 0.8333, 0.1221], ["N", 1.0, 0.3333, 0.1221], ["Ga", 0.1667, 0.6667, 0.163], ["Ga", 0.3333, 1.0, 0.163], ["Ga", 0.1667, 0.1667, 0.163], ["Ga", 0.3333, 0.5, 0.163], ["Ga", 0.5, 0.8333, 0.163], ["Ga", 0.5, 0.3333, 0.163], ["Ga", 0.6667, 0.6667, 0.163], ["Ga", 0.8333, 1.0, 0.163], ["Ga", 0.6667, 0.1667, 0.163], ["Ga", 0.8333, 0.5, 0.163], ["Ga", 0.0, 0.8333, 0.163], ["Ga", 1.0, 0.3333, 0.163], ["N", 0.0, 0.5, 0.1764], ["N", 0.1667, 0.8333, 0.1764], ["N", 0.0, 0.0, 0.1764], ["N", 0.1667, 0.3333, 0.1764], ["N", 0.3333, 0.6667, 0.1764], ["N", 0.3333, 0.1667, 0.1764], ["N", 0.5, 0.5, 0.1764], ["N", 0.6667, 0.8333, 0.1764], ["N", 0.5, 0.0, 0.1764], ["N", 0.6667, 0.3333, 0.1764], ["N", 0.8333, 0.6667, 0.1764], ["N", 0.8333, 0.1667, 0.1764], ["Ga", 0.0, 0.5, 0.2173], ["Ga", 0.1667, 0.8333, 0.2173], ["Ga", 0.0, 0.0, 0.2173], ["Ga", 0.1667, 0.3333, 0.2173], ["Ga", 0.3333, 0.6667, 0.2173], ["Ga", 0.3333, 0.1667, 0.2173], ["Ga", 0.5, 0.5, 0.2173], ["Ga", 0.6667, 0.8333, 0.2173], ["Ga", 0.5, 0.0, 0.2173], ["Ga", 0.6667, 0.3333, 0.2173], ["Ga", 0.8333, 0.6667, 0.2173], ["Ga", 0.8333, 0.1667, 0.2173], ["N", 0.1667, 0.6667, 0.2307], ["N", 0.3333, 1.0, 0.2307], ["N", 0.1667, 0.1667, 0.2307], ["N", 0.3333, 0.5, 0.2307], ["N", 0.5, 0.8333, 0.2307], ["N", 0.5, 0.3333, 0.2307], ["N", 0.6667, 0.6667, 0.2307], ["N", 0.8333, 1.0, 0.2307], ["N", 0.6667, 0.1667, 0.2307], ["N", 0.8333, 0.5, 0.2307], ["N", 0.0, 0.8333, 0.2307], ["N", 1.0, 0.3333, 0.2307], ["H", 0.3333, 1.0, 0.2521], ["H", 0.1667, 0.1667, 0.2521], ["H", 0.3333, 0.5, 0.2521], ["H", 0.5, 0.8333, 0.2521], ["H", 0.6667, 0.6667, 0.2521], ["H", 0.6667, 0.1667, 0.2521], ["H", 0.8333, 0.5, 0.2521], ["H", 0.0, 0.8333, 0.2521], ["H", 1.0, 0.3333, 0.2521], ["O", 0.9278, 0.5274, 0.91], ["O", 0.6413, 0.5163, 0.6685], ["O", 0.7653, 0.0914, 0.7062], ["O", 0.4404, 0.4983, 0.837], ["Ga", 0.809, 0.4847, 0.9441], ["O", 0.1166, 0.2678, 0.6328], ["Si", 0.8567, 0.9091, 0.6436], ["N", 0.2521, 0.5288, 0.9039], ["O", 0.9777, 0.7873, 0.9171], ["O", 0.8939, 0.5686, 0.6757], ["Ga", 0.8621, 0.1025, 0.8891], ["O", 0.3337, 0.2881, 0.7604], ["O", 0.9833, 0.4194, 0.858], ["O", 0.1597, 0.8159, 0.7765], ["Ga", 0.9963, 0.7549, 0.7565], ["Si", 0.516, 0.5907, 0.8095], ["Si", 0.3245, 0.9088, 0.7873], ["O", 0.4938, 0.8634, 0.909], ["Ga", 0.4976, 0.8401, 0.9472], ["O", 0.0589, 0.5094, 0.6234], ["O", 0.8567, 0.6454, 0.9625], ["O", 0.5091, 0.1142, 0.9175], ["Ga", 0.5579, 0.8872, 0.6396], ["O", 0.1816, 0.53, 0.7579], ["N", 0.7894, 0.6421, 0.8772], ["Ga", 0.2322, 0.708, 0.7505], ["O", 0.5217, 0.1055, 0.7269], ["Ga", 0.9876, 0.301, 0.9451], ["O", 0.1628, 0.3701, 0.9626], ["O", 0.5937, 0.5216, 0.7905], ["O", 0.3881, 0.825, 0.7714], ["O", 0.8181, 0.9417, 0.91], ["Ga", 0.0547, 0.4632, 0.892], ["O", 0.5695, 0.5447, 0.7281], ["N", 0.9482, 0.3111, 0.6717], ["O", 0.1705, 0.8601, 0.9615], ["O", 0.8466, 0.5681, 0.7556], ["Si", 0.498, 0.5099, 0.6585], ["O", 0.1036, 0.0832, 0.7823], ["O", 0.1781, 0.0914, 0.6586], ["N", 0.992, 0.9648, 0.9604], ["Ga", 0.3252, 0.4975, 0.9422], ["Si", 0.2171, 0.4967, 0.7888], ["O", 0.4157, 0.7531, 0.8519], ["O", 0.1723, 0.335, 0.7935], ["Si", 0.9428, 0.669, 0.8938], ["O", 0.6389, 0.7423, 0.8197], ["O", 0.5098, 0.5493, 0.6263], ["O", 0.6416, 0.358, 0.9638], ["O", 0.393, 0.7245, 0.6288], ["Ga", 0.509, 0.4234, 0.7557], ["O", 0.622, 0.4385, 0.9208], ["Ga", 0.7396, 0.1063, 0.8035], ["O", 0.9679, 0.9432, 0.6198], ["O", 0.4525, 0.9959, 0.8676], ["O", 0.3216, 0.8128, 0.7173], ["O", 0.3303, 0.8981, 0.8208], ["Si", 0.8005, 0.2396, 0.6914], ["Si", 0.953, 0.2054, 0.6467], ["O", 0.8476, 0.1796, 0.6217], ["O", 0.1211, 0.5222, 0.8113], ["O", 0.8252, 0.6053, 0.6239], ["O", 0.8821, 0.0524, 0.7495], ["Si", 0.7967, 0.8655, 0.8262], ["Si", 0.3714, 0.3315, 0.845], ["Ga", 0.749, 0.7897, 0.8853], ["Ga", 0.7468, 0.473, 0.7871], ["Ga", 0.5076, 0.949, 0.7122], ["O", 0.4957, 0.8745, 0.6756], ["O", 0.7085, 0.1135, 0.889], ["O", 0.8423, 0.9901, 0.8018], ["Ga", 0.6094, 0.704, 0.7123], ["O", 0.9012, 0.8396, 0.7656], ["O", 0.6081, 0.3237, 0.7642], ["O", 0.6731, 0.1252, 0.7708], ["O", 0.3863, 0.2038, 0.9612], ["O", 0.6054, 0.9862, 0.8263], ["Ga", 0.361, 0.0421, 0.9409], ["N", 0.8597, 0.5042, 0.818], ["O", 0.6642, 0.1866, 0.6709], ["O", 0.3284, 0.2418, 0.816], ["N", 0.0632, 0.6949, 0.7251], ["O", 0.6243, 0.2978, 0.6244], ["O", 0.7915, 0.8497, 0.71], ["Ga", 0.8379, 0.9668, 0.9481], ["Ga", 0.2151, 0.3317, 0.897], ["Ga", 0.3516, 0.6809, 0.6672], ["O", 0.3501, 0.3687, 0.6659], ["O", 0.3372, 0.2565, 0.6179], ["O", 0.6586, 0.8517, 0.9623], ["Si", 0.2433, 0.9881, 0.654], ["O", 0.2287, 0.2763, 0.8629], ["Si", 0.0778, 0.9034, 0.9404], ["O", 0.835, 0.7773, 0.6619], ["O", 0.3611, 0.3647, 0.9227], ["O", 0.5525, 0.0338, 0.6235], ["O", 0.489, 0.6317, 0.6784], ["Si", 0.4532, 0.9064, 0.8406], ["O", 0.8998, 0.0508, 0.6612], ["O", 0.2038, 0.896, 0.6261], ["O", 0.8046, 0.9321, 0.8577], ["O", 0.1888, 0.8887, 0.6813], ["O", 0.562, 0.6521, 0.892], ["O", 0.8094, 0.3458, 0.7153], ["N", 0.1767, 0.6271, 0.679], ["Si", 0.247, 0.244, 0.6447], ["Si", 0.9415, 0.9942, 0.7741], ["Si", 0.772, 0.9712, 0.7243], ["O", 0.4802, 0.4827, 0.9641], ["Si", 0.2393, 0.2365, 0.7879], ["O", 0.8524, 0.1376, 0.9614], ["Ga", 0.6009, 0.495, 0.8855], ["O", 0.0437, 0.7028, 0.8673], ["O", 0.9043, 0.8092, 0.8245], ["O", 0.7027, 0.8651, 0.627], ["Ga", 0.0168, 0.4991, 0.6596], ["Si", 0.5442, 0.0292, 0.8953], ["O", 0.2077, 0.018, 0.9219], ["N", 0.0145, 0.2697, 0.9062], ["O", 0.4108, 0.0981, 0.6565], ["O", 0.39, 0.5869, 0.7918], ["Ga", 0.4098, 0.6818, 0.8856], ["Ga", 0.9033, 0.659, 0.8404], ["Si", 0.4988, 0.3635, 0.9457], ["Si", 0.8007, 0.6166, 0.6564], ["Si", 0.9625, 0.427, 0.8247], ["Ga", 0.8929, 0.5291, 0.719], ["O", 0.4075, 0.0719, 0.7777], ["O", 0.3667, 0.6649, 0.9609], ["O", 0.4551, 0.9648, 0.9636], ["O", 0.4961, 0.3408, 0.8646], ["O", 0.5985, 0.8635, 0.7301], ["Si", 0.1792, 0.7574, 0.6978], ["O", 0.9331, 0.4236, 0.961], ["Si", 0.5672, 0.165, 0.6442], ["Si", 0.5529, 0.153, 0.7593], ["O", 0.8862, 0.2698, 0.8128]]}, "structure_after_r2scan": {"lattice_angstrom": [[9.567, 5.524, 0.0], [-9.567, 5.524, 0.0], [0.0, 0.0, 47.799]], "sites_fractional": [["Ga", 0.0056, 0.5039, 0.5881], ["Ga", 0.173, 0.8435, 0.5892], ["Ga", 0.9977, 0.9938, 0.5838], ["Ga", 0.1633, 0.329, 0.5868], ["Ga", 0.3362, 0.6717, 0.5908], ["Ga", 0.3371, 0.1771, 0.5847], ["Ga", 0.5012, 0.5011, 0.5894], ["Ga", 0.675, 0.8361, 0.5861], ["Ga", 0.5077, 0.0083, 0.5846], ["Ga", 0.6678, 0.3346, 0.5872], ["Ga", 0.8374, 0.6628, 0.5877], ["Ga", 0.8372, 0.1707, 0.5844], ["N", 0.1754, 0.6773, 0.5752], ["N", 0.3399, 0.009, 0.5739], ["N", 0.1624, 0.1645, 0.5725], ["N", 0.3316, 0.5012, 0.5763], ["N", 0.505, 0.8359, 0.5749], ["N", 0.5064, 0.3425, 0.5727], ["N", 0.6707, 0.6679, 0.5746], ["N", 0.8342, 0.0015, 0.572], ["N", 0.6717, 0.1719, 0.572], ["N", 0.8369, 0.4969, 0.5736], ["N", 0.0034, 0.828, 0.5729], ["N", 0.0055, 0.3374, 0.5728], ["Ga", 0.1683, 0.6687, 0.5341], ["Ga", 0.3333, 0.0006, 0.5328], ["Ga", 0.1658, 0.1668, 0.532], ["Ga", 0.3332, 0.5006, 0.534], ["Ga", 0.5002, 0.8328, 0.5332], ["Ga", 0.502, 0.3357, 0.5326], ["Ga", 0.6675, 0.6663, 0.5334], ["Ga", 0.833, 0.0001, 0.5318], ["Ga", 0.6675, 0.1683, 0.532], ["Ga", 0.834, 0.4992, 0.5331], ["Ga", 0.0005, 0.8311, 0.5326], ["Ga", 0.0013, 0.3347, 0.5325], ["N", 0.0, 0.5, 0.5193], ["N", 0.1667, 0.8333, 0.5193], ["N", 0.0, 0.0, 0.5193], ["N", 0.1667, 0.3333, 0.5193], ["N", 0.3333, 0.6667, 0.5193], ["N", 0.3333, 0.1667, 0.5193], ["N", 0.5, 0.5, 0.5193], ["N", 0.6667, 0.8333, 0.5193], ["N", 0.5, 0.0, 0.5193], ["N", 0.6667, 0.3333, 0.5193], ["N", 0.8333, 0.6667, 0.5193], ["N", 0.8333, 0.1667, 0.5193], ["Ga", 0.0, 0.5, 0.4783], ["Ga", 0.1667, 0.8333, 0.4783], ["Ga", 0.0, 0.0, 0.4783], ["Ga", 0.1667, 0.3333, 0.4783], ["Ga", 0.3333, 0.6667, 0.4783], ["Ga", 0.3333, 0.1667, 0.4783], ["Ga", 0.5, 0.5, 0.4783], ["Ga", 0.6667, 0.8333, 0.4783], ["Ga", 0.5, 0.0, 0.4783], ["Ga", 0.6667, 0.3333, 0.4783], ["Ga", 0.8333, 0.6667, 0.4783], ["Ga", 0.8333, 0.1667, 0.4783], ["N", 0.1667, 0.6667, 0.4649], ["N", 0.3333, 1.0, 0.4649], ["N", 0.1667, 0.1667, 0.4649], ["N", 0.3333, 0.5, 0.4649], ["N", 0.5, 0.8333, 0.4649], ["N", 0.5, 0.3333, 0.4649], ["N", 0.6667, 0.6667, 0.4649], ["N", 0.8333, 1.0, 0.4649], ["N", 0.6667, 0.1667, 0.4649], ["N", 0.8333, 0.5, 0.4649], ["N", 0.0, 0.8333, 0.4649], ["N", 1.0, 0.3333, 0.4649], ["Ga", 0.1667, 0.6667, 0.424], ["Ga", 0.3333, 1.0, 0.424], ["Ga", 0.1667, 0.1667, 0.424], ["Ga", 0.3333, 0.5, 0.424], ["Ga", 0.5, 0.8333, 0.424], ["Ga", 0.5, 0.3333, 0.424], ["Ga", 0.6667, 0.6667, 0.424], ["Ga", 0.8333, 1.0, 0.424], ["Ga", 0.6667, 0.1667, 0.424], ["Ga", 0.8333, 0.5, 0.424], ["Ga", 0.0, 0.8333, 0.424], ["Ga", 1.0, 0.3333, 0.424], ["N", 0.0, 0.5, 0.4106], ["N", 0.1667, 0.8333, 0.4106], ["N", 0.0, 0.0, 0.4106], ["N", 0.1667, 0.3333, 0.4106], ["N", 0.3333, 0.6667, 0.4106], ["N", 0.3333, 0.1667, 0.4106], ["N", 0.5, 0.5, 0.4106], ["N", 0.6667, 0.8333, 0.4106], ["N", 0.5, 0.0, 0.4106], ["N", 0.6667, 0.3333, 0.4106], ["N", 0.8333, 0.6667, 0.4106], ["N", 0.8333, 0.1667, 0.4106], ["Ga", 0.0, 0.5, 0.3697], ["Ga", 0.1667, 0.8333, 0.3697], ["Ga", 0.0, 0.0, 0.3697], ["Ga", 0.1667, 0.3333, 0.3697], ["Ga", 0.3333, 0.6667, 0.3697], ["Ga", 0.3333, 0.1667, 0.3697], ["Ga", 0.5, 0.5, 0.3697], ["Ga", 0.6667, 0.8333, 0.3697], ["Ga", 0.5, 0.0, 0.3697], ["Ga", 0.6667, 0.3333, 0.3697], ["Ga", 0.8333, 0.6667, 0.3697], ["Ga", 0.8333, 0.1667, 0.3697], ["N", 0.1667, 0.6667, 0.3563], ["N", 0.3333, 1.0, 0.3563], ["N", 0.1667, 0.1667, 0.3563], ["N", 0.3333, 0.5, 0.3563], ["N", 0.5, 0.8333, 0.3563], ["N", 0.5, 0.3333, 0.3563], ["N", 0.6667, 0.6667, 0.3563], ["N", 0.8333, 1.0, 0.3563], ["N", 0.6667, 0.1667, 0.3563], ["N", 0.8333, 0.5, 0.3563], ["N", 0.0, 0.8333, 0.3563], ["N", 1.0, 0.3333, 0.3563], ["H", 0.3333, 1.0, 0.3349], ["H", 0.1667, 0.1667, 0.3349], ["H", 0.3333, 0.5, 0.3349], ["H", 0.5, 0.8333, 0.3349], ["H", 0.6667, 0.6667, 0.3349], ["H", 0.6667, 0.1667, 0.3349], ["H", 0.8333, 0.5, 0.3349], ["H", 0.0, 0.8333, 0.3349], ["H", 1.0, 0.3333, 0.3349], ["Ga", 0.9892, 0.489, 0.9983], ["Ga", 0.162, 0.8316, 0.9992], ["Ga", 0.0007, 0.9922, 0.999], ["Ga", 0.1648, 0.3331, 0.0005], ["Ga", 0.3316, 0.6627, 0.9999], ["Ga", 0.3371, 0.1716, 0.0002], ["Ga", 0.4997, 0.4995, 0.0023], ["Ga", 0.6633, 0.8307, 0.0015], ["Ga", 0.4927, 0.9964, 0.0013], ["Ga", 0.662, 0.3327, 0.001], ["Ga", 0.8346, 0.662, 0.9991], ["Ga", 0.831, 0.1596, 0.0002], ["N", 0.1615, 0.6607, 0.0108], ["N", 0.3287, 0.0006, 0.0136], ["N", 0.1665, 0.1659, 0.0121], ["N", 0.3312, 0.4986, 0.0141], ["N", 0.4958, 0.8303, 0.014], ["N", 0.4982, 0.3333, 0.0153], ["N", 0.6679, 0.6662, 0.0131], ["N", 0.8334, 0.9955, 0.0137], ["N", 0.6642, 0.1634, 0.0122], ["N", 0.8309, 0.4943, 0.0143], ["N", 0.9982, 0.828, 0.0143], ["N", 0.9961, 0.3281, 0.0135], ["Ga", 0.1653, 0.6657, 0.0532], ["Ga", 0.3321, 0.0001, 0.0543], ["Ga", 0.1666, 0.1663, 0.0537], ["Ga", 0.3329, 0.4999, 0.0547], ["Ga", 0.4994, 0.8328, 0.0547], ["Ga", 0.4997, 0.333, 0.0552], ["Ga", 0.668, 0.6669, 0.0542], ["Ga", 0.8341, 0.9996, 0.0543], ["Ga", 0.6668, 0.1667, 0.0539], ["Ga", 0.8336, 0.4998, 0.0543], ["Ga", 0.9996, 0.8325, 0.0543], ["Ga", 0.9994, 0.3331, 0.0542], ["N", 0.0, 0.5, 0.0677], ["N", 0.1667, 0.8333, 0.0677], ["N", 0.0, 0.0, 0.0677], ["N", 0.1667, 0.3333, 0.0677], ["N", 0.3333, 0.6667, 0.0677], ["N", 0.3333, 0.1667, 0.0677], ["N", 0.5, 0.5, 0.0677], ["N", 0.6667, 0.8333, 0.0677], ["N", 0.5, 0.0, 0.0677], ["N", 0.6667, 0.3333, 0.0677], ["N", 0.8333, 0.6667, 0.0677], ["N", 0.8333, 0.1667, 0.0677], ["Ga", 0.0, 0.5, 0.1087], ["Ga", 0.1667, 0.8333, 0.1087], ["Ga", 0.0, 0.0, 0.1087], ["Ga", 0.1667, 0.3333, 0.1087], ["Ga", 0.3333, 0.6667, 0.1087], ["Ga", 0.3333, 0.1667, 0.1087], ["Ga", 0.5, 0.5, 0.1087], ["Ga", 0.6667, 0.8333, 0.1087], ["Ga", 0.5, 0.0, 0.1087], ["Ga", 0.6667, 0.3333, 0.1087], ["Ga", 0.8333, 0.6667, 0.1087], ["Ga", 0.8333, 0.1667, 0.1087], ["N", 0.1667, 0.6667, 0.1221], ["N", 0.3333, 1.0, 0.1221], ["N", 0.1667, 0.1667, 0.1221], ["N", 0.3333, 0.5, 0.1221], ["N", 0.5, 0.8333, 0.1221], ["N", 0.5, 0.3333, 0.1221], ["N", 0.6667, 0.6667, 0.1221], ["N", 0.8333, 1.0, 0.1221], ["N", 0.6667, 0.1667, 0.1221], ["N", 0.8333, 0.5, 0.1221], ["N", 0.0, 0.8333, 0.1221], ["N", 1.0, 0.3333, 0.1221], ["Ga", 0.1667, 0.6667, 0.163], ["Ga", 0.3333, 1.0, 0.163], ["Ga", 0.1667, 0.1667, 0.163], ["Ga", 0.3333, 0.5, 0.163], ["Ga", 0.5, 0.8333, 0.163], ["Ga", 0.5, 0.3333, 0.163], ["Ga", 0.6667, 0.6667, 0.163], ["Ga", 0.8333, 1.0, 0.163], ["Ga", 0.6667, 0.1667, 0.163], ["Ga", 0.8333, 0.5, 0.163], ["Ga", 0.0, 0.8333, 0.163], ["Ga", 1.0, 0.3333, 0.163], ["N", 0.0, 0.5, 0.1764], ["N", 0.1667, 0.8333, 0.1764], ["N", 0.0, 0.0, 0.1764], ["N", 0.1667, 0.3333, 0.1764], ["N", 0.3333, 0.6667, 0.1764], ["N", 0.3333, 0.1667, 0.1764], ["N", 0.5, 0.5, 0.1764], ["N", 0.6667, 0.8333, 0.1764], ["N", 0.5, 0.0, 0.1764], ["N", 0.6667, 0.3333, 0.1764], ["N", 0.8333, 0.6667, 0.1764], ["N", 0.8333, 0.1667, 0.1764], ["Ga", 0.0, 0.5, 0.2173], ["Ga", 0.1667, 0.8333, 0.2173], ["Ga", 0.0, 0.0, 0.2173], ["Ga", 0.1667, 0.3333, 0.2173], ["Ga", 0.3333, 0.6667, 0.2173], ["Ga", 0.3333, 0.1667, 0.2173], ["Ga", 0.5, 0.5, 0.2173], ["Ga", 0.6667, 0.8333, 0.2173], ["Ga", 0.5, 0.0, 0.2173], ["Ga", 0.6667, 0.3333, 0.2173], ["Ga", 0.8333, 0.6667, 0.2173], ["Ga", 0.8333, 0.1667, 0.2173], ["N", 0.1667, 0.6667, 0.2307], ["N", 0.3333, 1.0, 0.2307], ["N", 0.1667, 0.1667, 0.2307], ["N", 0.3333, 0.5, 0.2307], ["N", 0.5, 0.8333, 0.2307], ["N", 0.5, 0.3333, 0.2307], ["N", 0.6667, 0.6667, 0.2307], ["N", 0.8333, 1.0, 0.2307], ["N", 0.6667, 0.1667, 0.2307], ["N", 0.8333, 0.5, 0.2307], ["N", 0.0, 0.8333, 0.2307], ["N", 1.0, 0.3333, 0.2307], ["H", 0.3333, 1.0, 0.2521], ["H", 0.1667, 0.1667, 0.2521], ["H", 0.3333, 0.5, 0.2521], ["H", 0.5, 0.8333, 0.2521], ["H", 0.6667, 0.6667, 0.2521], ["H", 0.6667, 0.1667, 0.2521], ["H", 0.8333, 0.5, 0.2521], ["H", 0.0, 0.8333, 0.2521], ["H", 1.0, 0.3333, 0.2521], ["O", 0.925, 0.5298, 0.9099], ["O", 0.6379, 0.5152, 0.6683], ["O", 0.7593, 0.0907, 0.7063], ["O", 0.4372, 0.4991, 0.8377], ["Ga", 0.8076, 0.4853, 0.9437], ["O", 0.1138, 0.2667, 0.6331], ["Si", 0.8541, 0.9086, 0.6438], ["N", 0.2475, 0.5268, 0.9037], ["O", 0.9741, 0.7892, 0.917], ["O", 0.8904, 0.5671, 0.6756], ["Ga", 0.8566, 0.1001, 0.8885], ["O", 0.3244, 0.2917, 0.7605], ["O", 0.9719, 0.4215, 0.8586], ["O", 0.1535, 0.8188, 0.7767], ["Ga", 0.9907, 0.757, 0.7563], ["Si", 0.5108, 0.5935, 0.8103], ["Si", 0.3177, 0.911, 0.7877], ["O", 0.4898, 0.8627, 0.909], ["Ga", 0.4939, 0.8393, 0.947], ["O", 0.0556, 0.5069, 0.6236], ["O", 0.8562, 0.6453, 0.9625], ["O", 0.5032, 0.1125, 0.9177], ["Ga", 0.5554, 0.8867, 0.6404], ["O", 0.1765, 0.5323, 0.7591], ["N", 0.7849, 0.6434, 0.8771], ["Ga", 0.2262, 0.7099, 0.7512], ["O", 0.5161, 0.1064, 0.7273], ["Ga", 0.9856, 0.3008, 0.9446], ["O", 0.1605, 0.3684, 0.9621], ["O", 0.587, 0.5254, 0.7906], ["O", 0.3826, 0.828, 0.772], ["O", 0.8135, 0.9417, 0.9102], ["Ga", 0.0502, 0.4621, 0.892], ["O", 0.5591, 0.5445, 0.7282], ["N", 0.9447, 0.3104, 0.6719], ["O", 0.1685, 0.8628, 0.9612], ["O", 0.8388, 0.5707, 0.7554], ["Si", 0.4957, 0.5113, 0.6585], ["O", 0.0967, 0.0863, 0.783], ["O", 0.1762, 0.0913, 0.6589], ["N", 0.9871, 0.9643, 0.9604], ["Ga", 0.3228, 0.4968, 0.9419], ["Si", 0.2109, 0.4998, 0.7901], ["O", 0.4065, 0.7512, 0.8519], ["O", 0.1677, 0.3386, 0.7951], ["Si", 0.9385, 0.6708, 0.8937], ["O", 0.6345, 0.7442, 0.8206], ["O", 0.5072, 0.5498, 0.6261], ["O", 0.6404, 0.3592, 0.9636], ["O", 0.3903, 0.7259, 0.6288], ["Ga", 0.5008, 0.4252, 0.7562], ["O", 0.6193, 0.4379, 0.9206], ["Ga", 0.7315, 0.1083, 0.804], ["O", 0.9643, 0.9419, 0.6199], ["O", 0.4467, 0.9948, 0.868], ["O", 0.3172, 0.8119, 0.7179], ["O", 0.3236, 0.9004, 0.8212], ["Si", 0.7971, 0.24, 0.6916], ["Si", 0.9504, 0.2047, 0.6471], ["O", 0.8462, 0.1782, 0.6218], ["O", 0.1138, 0.5246, 0.8124], ["O", 0.8229, 0.6051, 0.6239], ["O", 0.8769, 0.0531, 0.7497], ["Si", 0.7919, 0.8693, 0.8266], ["Si", 0.3682, 0.3315, 0.8452], ["Ga", 0.7443, 0.7901, 0.8855], ["Ga", 0.7399, 0.4765, 0.7869], ["Ga", 0.5025, 0.9493, 0.7131], ["O", 0.491, 0.8748, 0.6761], ["O", 0.7041, 0.1136, 0.8895], ["O", 0.8349, 0.9919, 0.8021], ["Ga", 0.6047, 0.7052, 0.7124], ["O", 0.8958, 0.8411, 0.7663], ["O", 0.6003, 0.3258, 0.7643], ["O", 0.6666, 0.1285, 0.7713], ["O", 0.3852, 0.2039, 0.9612], ["O", 0.5981, 0.985, 0.8266], ["Ga", 0.3551, 0.0407, 0.9409], ["N", 0.8536, 0.5084, 0.8178], ["O", 0.6617, 0.1871, 0.6709], ["O", 0.3251, 0.2438, 0.8159], ["N", 0.0581, 0.6947, 0.7253], ["O", 0.6208, 0.2962, 0.6242], ["O", 0.7868, 0.8509, 0.7098], ["Ga", 0.8339, 0.968, 0.948], ["Ga", 0.2106, 0.3295, 0.8971], ["Ga", 0.348, 0.682, 0.6674], ["O", 0.3478, 0.3701, 0.6657], ["O", 0.3338, 0.2555, 0.618], ["O", 0.6552, 0.8525, 0.9624], ["Si", 0.2408, 0.9876, 0.6542], ["O", 0.2251, 0.2762, 0.8629], ["Si", 0.0738, 0.9048, 0.9402], ["O", 0.832, 0.7762, 0.662], ["O", 0.3589, 0.3638, 0.9225], ["O", 0.5513, 0.0331, 0.6237], ["O", 0.4877, 0.6339, 0.678], ["Si", 0.4454, 0.9056, 0.8408], ["O", 0.8976, 0.05, 0.6614], ["O", 0.2013, 0.8973, 0.6261], ["O", 0.7996, 0.9362, 0.8582], ["O", 0.1859, 0.8874, 0.6814], ["O", 0.557, 0.6516, 0.892], ["O", 0.8054, 0.3462, 0.7155], ["N", 0.173, 0.6269, 0.6792], ["Si", 0.2447, 0.2436, 0.645], ["Si", 0.935, 0.9956, 0.7746], ["Si", 0.7672, 0.9715, 0.7245], ["O", 0.478, 0.482, 0.964], ["Si", 0.2328, 0.2394, 0.7885], ["O", 0.85, 0.1386, 0.9613], ["Ga", 0.597, 0.4951, 0.8854], ["O", 0.0404, 0.707, 0.8673], ["O", 0.9012, 0.8154, 0.8252], ["O", 0.7002, 0.8653, 0.6273], ["Ga", 0.0135, 0.4988, 0.6599], ["Si", 0.5395, 0.0282, 0.8955], ["O", 0.2031, 0.0207, 0.9218], ["N", 0.0099, 0.2678, 0.9057], ["O", 0.4083, 0.0973, 0.6565], ["O", 0.3838, 0.5914, 0.7933], ["Ga", 0.4045, 0.6797, 0.8853], ["Ga", 0.9001, 0.6638, 0.8403], ["Si", 0.4965, 0.3633, 0.9453], ["Si", 0.7977, 0.6156, 0.6565], ["Si", 0.9539, 0.4296, 0.8252], ["Ga", 0.8881, 0.529, 0.7195], ["O", 0.4003, 0.0742, 0.7779], ["O", 0.3643, 0.6639, 0.9607], ["O", 0.4509, 0.9629, 0.9636], ["O", 0.4933, 0.34, 0.8645], ["O", 0.5941, 0.8637, 0.7306], ["Si", 0.1753, 0.7565, 0.6982], ["O", 0.9327, 0.4248, 0.9607], ["Si", 0.5647, 0.1642, 0.6442], ["Si", 0.5458, 0.1548, 0.7597], ["O", 0.8775, 0.2718, 0.8135]]}, "definitions": "The barrier for holes is the channel's valence edge less the insulator's, and that for electrons is the insulator's conduction edge less the channel's. By our own rule, the glass's valence edge passes over one filled level for every 20 anions, which in oxides usually puts it 0.2 to 0.7 eV under the highest, and with nitrogen can put it further. Its conduction edge passes over up to as many empty levels that are spread over fewer than ten atoms.", "run_times": ["r²SCAN and HSE06 on the channel's crystal (4 atoms): 11 s on 16 vCPUs (Intel Xeon).", "melt, quench and vibrations of the glass with PET-MAD, 6 runs (123 atoms): 1,172 to 3,433 s each on 4 vCPUs (AMD EPYC, Intel Xeon).", "r²SCAN relaxation of the glass in the DFT code, 6 runs (123 atoms): 211 to 495 s each on 16 vCPUs (AMD EPYC, Intel Xeon).", "levels of the glass in the DFT code, once with HSE06 and twice with dielectric-dependent PBE0, 6 runs (123 atoms): 395 to 811 s each on 16 vCPUs (AMD EPYC, Intel Xeon).", "melt and quench of the insulator on the channel with PET-MAD, 10 runs (305 atoms): 1,363 to 1,988 s each on 16 vCPUs (AMD EPYC).", "r²SCAN relaxation of the stack in the DFT code, 10 runs (395 atoms): 344 to 1,067 s each on 16 vCPUs (Intel Xeon)."]}